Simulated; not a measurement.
{"formula": "CaRhRuO6", "space_group": "P-31c", "property": "relaxed structure and formation energy", "method": {"name": "r²SCAN", "program": "dft", "known_error": "On oxides and halides in our tests, it missed measured formation enthalpies by 0.07 eV per atom and volumes by 1% on average. Its competing phases and elements may have used any of our builds. Put on one zero, their energies agreed within 0.13 meV per atom in nine of ten, but about one magnetic run in fifty ended in another state."}, "notes": ["A learned potential took the relaxation's first steps, and DFT finished it. No distortion of lower symmetry was looked for, except any that an order of spins or orbitals brings, so the crystal may be unstable against one.", "The hull is built from a list of measured and predicted phases of these elements, in the same method. Most of those were relaxed by a learned potential and then loosely by DFT, which in a few left the potential's cell as it was.", "In our tests the cohesive energies of 22 transition metals missed by 0.4 eV per atom on average, and a compound carries its elements' errors in proportion.", "The formation energy is relative to fcc Ca, fcc Rh, hcp Ru and O₂ molecules.", "Our list of phases has no other structure of this formula, so none was compared.", "r²SCAN can choose the wrong magnetic order, or give one to a crystal that really has none."], "caution": "Some of these results are doubtful; see the notes after them.", "structure": {"cell": {"a": 5.18, "c": 9.759}, "sites": [["Ca", "2b", 0, 0, 0], ["Rh", "2c", "1/3", "2/3", 0.25], ["Ru", "2d", "2/3", "1/3", 0.25], ["O", "12i", 0.0046, 0.3782, 0.6425]], "relaxed_in": "r²SCAN", "before_relaxation": {"source": "a calculated one from the Alexandria database", "space_group": "P-31c", "cell": {"a": 5.262, "c": 9.806}, "sites": [["Ca", "2b", 0, 0, 0], ["Rh", "2c", "1/3", "2/3", 0.25], ["Ru", "2d", "2/3", "1/3", 0.25], ["O", "12i", 0.0066, 0.3787, 0.6423]]}}, "values": {"formation_energy_eV_per_atom": -1.477, "energy_above_hull_meV_per_atom": 55, "cohesive_energy_eV_per_atom": 4.91, "band_gap_eV": 0.16, "gap_is_direct": false, "least_direct_gap_eV": 0.18, "density_g_per_cm3": 4.98, "volume_Å3_per_atom": 12.6, "magnetic_order": "antiferromagnetic", "kind_of_order_is_decided_in_this_method": false, "net_moment_μB_per_formula_unit": 0.0, "dimensions_of_bonding": 3, "is_polar": false, "nearest_neighbours_Å": {"Ru–O": 1.92, "Rh–O": 1.95, "Ca–O": 2.39}, "neighbours": {"Ca": "6 O at 2.39 Å [CaO₆ octahedron]", "Rh": "6 O at 1.95 Å [RhO₆ octahedron, angles 78 to 95°]", "Ru": "6 O at 1.92 Å [RuO₆ octahedron, angles 80 to 95°]", "O": "1 Ru at 1.92 Å, 1 Rh at 1.95 Å (Ru–O–Rh 101°) and 1 Ca at 2.39 Å"}, "shortest_distances_of_other_pairs_Å": {"Rh–Ru": 2.99, "Ca–Rh": 3.86, "Ca–Ru": 3.86}, "lowest_mixture_of_other_formulas": [{"formula": "Ca2Ru2O7", "space_group": "Ima2", "share_of_atoms": 0.611, "formation_energy_eV_per_atom": -1.983, "structure_is_by_analogy": true}, {"formula": "RhO2", "space_group": "P4_2/mnm", "share_of_atoms": 0.333, "formation_energy_eV_per_atom": -0.956, "structure_is_from": "the Materials Project"}, {"formula": "O2", "space_group": "C2/m", "share_of_atoms": 0.056, "formation_energy_eV_per_atom": -0.028, "structure_is_from": "the Materials Project"}], "energy_above_that_mixture_meV_per_atom": 55}, "notes_on_the_results": {"notes": ["Through its 6 O, Ca shares corners with 6 Rh and 6 Ru. Through its 6 O, Rh shares edges with 3 Ru, and corners with 6 Ca. Through its 6 O, Ru shares edges with 3 Rh, and corners with 6 Ca.", "The magnetic order is undecided, since the lowest states are too close to rank with confidence.", "The band gap is indirect, from L to a point near k = (0, 0, 0.2). The least direct gap lies at A. Here k is in the reciprocal axes of the conventional cell.", "Without a U, the gap in r²SCAN of a compound with moments on an open d shell can be several times too narrow.", "The calculation leaves out spin–orbit coupling, which is strong on Rh and Ru, and can change or remove the moments, and with them the order and any gap."]}, "run_times": {"relaxation_and_ground_state": ["The learned potential PET-MAD, first guess at the structure, which DFT may not use (18 atoms): 15 s on 4 vCPUs (AMD EPYC).", "r²SCAN single point, 4 runs (18 atoms, spin-polarised): from 34 s (48 k-points) to 77 s (150 k-points, light settings) on 4 vCPUs (AMD EPYC), summing to 4.3 min.", "r²SCAN single point, 3 runs (36 atoms, spin-polarised, light settings): from 40 s (75 k-points) to 5.8 min (96 k-points) on 16 vCPUs (AMD EPYC), summing to 11 min.", "r²SCAN relaxation, 2 runs (spin-polarised): 37 s (18 atoms, 196 k-points, 6 steps) and 60 s (36 atoms, 90 k-points, 8 steps) on 16 vCPUs.", "r²SCAN single point, 4 runs (18 atoms, 150 k-points, light settings): from 13 s to 33 s (spin-polarised) on 4 vCPUs (AMD EPYC), summing to 87 s.", "r²SCAN single point, 8 runs (spin-polarised): from 13 s (18 atoms, 192 k-points, light settings) to 74 s (36 atoms, 96 k-points, light settings) on 16 vCPUs, summing to 4.3 min.", "r²SCAN single point with band energies, 3 runs (18 atoms, 500 k-points, spin-polarised): from 31 s (bands at 11 k-points) to 49 s (bands at 74 k-points) on 16 vCPUs (AMD EPYC), summing to 1.9 min.", "Together these used 5.3 vCPU-hours."]}}